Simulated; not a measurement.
{"formula": "RbHgScTe3", "space_group": "Cmcm", "property": "electric field gradients and quadrupole couplings", "method": {"name": "r²SCAN+rVV10", "program": "dft", "known_error": "These runs use's own PAW data, which differ from the ground state's."}, "notes": ["The gradients are for atoms at rest. Vzz is the tensor's principal value of largest size. A coupling is the size of eQVzz/h, for the isotope's tabulated quadrupole moment Q (Stone, IAEA, INDC(NDS)-0833, 2021). A site's number counts its element's sites in the structure's order.", "Spin–orbit coupling is left out, which can move the gradients at and beside Hg and Te. In our tests it moved some heavy elements' by next to nothing, and Bi's in Bi₂Se₃ by over half.", "We haven't compared a gradient at Hg with measurement, so the known error doesn't cover it.", "The remaining notes are on the crystal's structure and ground state.", "Without spin–orbit coupling, a narrow gap in r²SCAN+rVV10 of a compound of Sb, Te, Hg or Tl can be too wide as well as too narrow.", "With spin–orbit coupling a gap in r²SCAN+rVV10 is usually too narrow, so it needn't be nearer the real one than the gap without."], "caution": "Some of these results are doubtful; see the notes after them.", "values": {"sites": {"Rb": {"Vzz_1e21_V_per_m2": 1.32, "asymmetry": 0.07, "isotope": "87Rb", "quadrupole_coupling_size_MHz": 4.26, "highest_NQR_line_MHz": 2.13}, "Hg": {"Vzz_1e21_V_per_m2": -11.7, "asymmetry": 0.86, "Vzz_axis": "along c", "isotope": "201Hg", "quadrupole_coupling_size_MHz": 110, "highest_NQR_line_MHz": 61.2}, "Sc": {"Vzz_1e21_V_per_m2": 2.57, "asymmetry": 0.21, "isotope": "45Sc", "quadrupole_coupling_size_MHz": 13.7, "highest_NQR_line_MHz": 2.92}, "Te1": {"Vzz_1e21_V_per_m2": -10.8, "asymmetry": 0.58}, "Te2": {"Vzz_1e21_V_per_m2": 31.7, "asymmetry": 0.19}}}, "structure": {"cell": {"a": 4.335, "b": 15.971, "c": 11.45}, "sites": [["Rb", "4c", 0, 0.2446, 0.25], ["Hg", "4c", 0, 0.547, 0.25], ["Sc", "4a", 0, 0, 0], ["Te", "4c", 0, 0.9311, 0.25], ["Te", "8f", 0, 0.3741, 0.5356]], "relaxed_in": "r²SCAN+rVV10", "starting_structure": "a calculated one from the Open Quantum Materials Database"}, "ground_state": {"method": "r²SCAN+rVV10", "program": "dft", "energy_above_hull_meV_per_atom": 12, "magnetic_order": "none"}, "notes_on_the_results": {"notes": ["Where the asymmetry is near 1, Vzz's sign and axis say little."]}, "run_times": {"this_property": ["r²SCAN+rVV10 single point with electric field gradients (12 atoms, 120 k-points): 44 s on 4 vCPUs (Intel Xeon)."]}}